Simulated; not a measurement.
{"formula": "Hf3AlB4", "space_group": "Pmmm", "property": "relaxed structure and formation energy", "method": {"name": "r²SCAN", "program": "dft", "known_error": "On alloys and other crystals with few anions or none in our tests, it missed measured formation enthalpies by 0.05 eV per atom and volumes by 1.5% on average. Its competing phases and elements may have used any of our builds. Put on one zero, their energies agreed within 0.13 meV per atom in nine of ten, but about one magnetic run in fifty ended in another state."}, "notes": ["A learned potential took the relaxation's first steps, and DFT finished it. No distortion of lower symmetry was looked for, except any that an order of spins or orbitals brings, so the crystal may be unstable against one.", "The values with spin–orbit coupling rest on a further run, with no atom moved. All the others leave it out.", "The hull is built from a list of measured and predicted phases of these elements, in the same method. Most of those were relaxed by a learned potential and then loosely by DFT, which in a few left the potential's cell as it was.", "In our tests the cohesive energies of 22 transition metals missed by 0.4 eV per atom on average, and a compound carries its elements' errors in proportion.", "The states at the Fermi level are averaged over about 0.1 eV.", "A label such as Hf1 counts that element's sites, in the structure's order.", "The formation energy is relative to hcp Hf, fcc Al and α-rhombohedral B.", "Our list of phases has no other structure of this formula, so none was compared."], "structure": {"cell": {"a": 3.149, "b": 3.523, "c": 8.574}, "sites": [["Hf", "1a", 0, 0, 0], ["Hf", "2s", 0.5, 0, 0.3093], ["Al", "1g", 0, 0.5, 0.5], ["B", "2r", 0, 0.5, 0.2136], ["B", "2t", 0.5, 0.5, 0.1086]], "relaxed_in": "r²SCAN", "before_relaxation": {"source": "a calculated one from the Open Quantum Materials Database", "space_group": "Pmmm", "cell": {"a": 3.156, "b": 3.532, "c": 8.591}, "sites": [["Hf", "1a", 0, 0, 0], ["Hf", "2s", 0.5, 0, 0.3093], ["Al", "1g", 0, 0.5, 0.5], ["B", "2r", 0, 0.5, 0.2133], ["B", "2t", 0.5, 0.5, 0.1086]]}}, "values": {"formation_energy_eV_per_atom": -0.845, "energy_above_hull_meV_per_atom": 76, "cohesive_energy_eV_per_atom": 6.78, "band_gap_eV": 0.0, "states_at_fermi_level_per_eV_per_atom": 0.26, "unenhanced_sommerfeld_coefficient_mJ_per_K2_per_mol_of_atoms": 0.62, "density_g_per_cm3": 10.57, "volume_Å3_per_atom": 11.89, "magnetic_order": "none", "formation_energy_with_spin_orbit_eV_per_atom": -0.847, "band_gap_with_spin_orbit_eV": 0.0, "states_at_fermi_level_with_spin_orbit_per_eV_per_atom": 0.26, "dimensions_of_bonding": 3, "is_polar": false, "nearest_neighbours_Å": {"B–B": 1.81, "Al–B": 2.46, "Hf–B": 2.46}, "neighbours": {"Hf1": "12 B at 2.54 Å and 8 Hf (4 at 3.08, 2 at 3.15 and 2 at 3.52 Å)", "Hf2": "6 B (2 at 2.46 and 4 at 2.50 Å), 4 Al at 2.87 Å and 7 Hf at 3.08 to 3.52 Å", "Al": "2 B at 2.46 Å (180° apart), 8 Hf at 2.87 Å and 2 Al at 3.15 Å", "B1": "2 B at 1.81 Å (120° apart), 1 Al at 2.46 Å and 6 Hf (4 at 2.50 and 2 at 2.54 Å)", "B2": "3 B (2 at 1.81 and 1 at 1.86 Å) and 6 Hf (2 at 2.46 and 4 at 2.54 Å)"}, "lowest_mixture_of_other_formulas": [{"formula": "HfB2", "space_group": "P6/mmm", "share_of_atoms": 0.75, "formation_energy_eV_per_atom": -1.07, "structure_is_from": "the Materials Project"}, {"formula": "Hf6Al7", "space_group": "R-3m", "share_of_atoms": 0.163, "formation_energy_eV_per_atom": -0.489, "structure_is_from": "Alexandria"}, {"formula": "Hf4Al3", "space_group": "P6/mmm", "share_of_atoms": 0.087, "formation_energy_eV_per_atom": -0.446, "structure_is_from": "the Materials Project"}], "energy_above_that_mixture_meV_per_atom": 76}, "notes_on_the_results": {"notes": ["No lower state came from starting with parallel spins."]}, "run_times": {"relaxation_and_ground_state": ["The learned potential PET-MAD, first guess at the structure, which DFT may not use (8 atoms): 12 s on 4 vCPUs (AMD EPYC).", "r²SCAN single point, 5 runs (8 atoms): from 5 s (100 k-points, spin-polarised) to 11 s (880 k-points) on 4 vCPUs (AMD EPYC), summing to 42 s.", "r²SCAN relaxation, 2 runs (8 atoms): 5 s (384 k-points, 6 steps) and 9 s (880 k-points, 4 steps) on 16 vCPUs.", "r²SCAN single point with band energies (8 atoms, 432 k-points, bands at 391 k-points): 14 s on 16 vCPUs (AMD EPYC).", "r²SCAN single point with density of states (8 atoms, 216 k-points, 1,728-point k-mesh for the density of states): 9 s on 4 vCPUs (AMD EPYC).", "r²SCAN+SOC single point with density of states (8 atoms, 216 k-points, 1,728-point k-mesh for the density of states): 15 s on 16 vCPUs (AMD EPYC).", "Together these used 16 vCPU-minutes."]}}